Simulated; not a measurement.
{"formula": "ZnTi4N3", "space_group": "P6_3/mmc", "property": "electric field gradients and quadrupole couplings", "method": {"name": "r²SCAN", "program": "dft", "known_error": "In our tests on 74 crystals, 83 quadrupole couplings of various elements lay typically 10% from the measured ones, and within 25% four times in five, though small ones can be far off."}, "notes": ["The gradients are for atoms at rest. Vzz is the tensor's principal value of largest size. A coupling is the size of eQVzz/h, for the isotope's tabulated quadrupole moment Q (Stone, IAEA, INDC(NDS)-0833, 2021). A site's number counts its element's sites in the structure's order."], "caution": "Some of these results are doubtful; see the notes after them.", "structure": {"cell": {"a": 2.993, "c": 23.133}, "sites": [["Zn", "2c", "1/3", "2/3", 0.25], ["Ti", "4e", 0, 0, 0.1547], ["Ti", "4f", "1/3", "2/3", 0.054], ["N", "2a", 0, 0, 0], ["N", "4f", "1/3", "2/3", 0.6065]], "relaxed_in": "r²SCAN", "starting_structure": "a calculated one from the Open Quantum Materials Database"}, "values": {"sites": {"Zn": {"Vzz_1e21_V_per_m2": -9.07, "asymmetry": 0.0, "isotope": "67Zn", "quadrupole_coupling_size_MHz": 26.8, "highest_NQR_line_MHz": 8.03}, "Ti1": {"Vzz_1e21_V_per_m2": 1.85, "asymmetry": 0.0, "isotope": "49Ti", "quadrupole_coupling_size_MHz": 11.1, "highest_NQR_line_MHz": 2.37}, "Ti2": {"Vzz_1e21_V_per_m2": -0.19, "asymmetry": 0.0, "isotope": "49Ti", "quadrupole_coupling_size_MHz": 1.15, "highest_NQR_line_MHz": 0.247}, "N1": {"Vzz_1e21_V_per_m2": -0.29, "asymmetry": 0.0, "Vzz_axis": "along c", "isotope": "14N", "quadrupole_coupling_size_MHz": 0.144, "highest_NQR_line_MHz": 0.108}, "N2": {"Vzz_1e21_V_per_m2": 0.11, "asymmetry": 0.0, "Vzz_axis": "along c", "isotope": "14N", "quadrupole_coupling_size_MHz": 0.055, "highest_NQR_line_MHz": 0.041}}}, "ground_state": {"method": "r²SCAN", "program": "dft", "energy_above_hull_meV_per_atom": 26, "magnetic_order": "none"}, "notes_on_the_results": {"notes": ["By Löwdin's projections, N1's p orbital along the axis of Vzz holds 1.45 electrons, and the two across it 1.44 each on average; N2's p orbital along the axis of Vzz holds 1.43 electrons, and the two across it 1.42 each on average. These counts move charge from anions to cations, so they compare only between sites with like neighbours, and to about 0.03 electron. In our tests an imbalance of under 0.2 electron followed the gradient poorly.", "At Zn, Ti1 and Ti2, a coarser mesh of k-points may change the gradient by up to a quarter, or by 0.04 × 10²¹ V/m² where it is small."]}, "run_times": {"this_property": ["r²SCAN single point with electric field gradients, 2 runs (16 atoms): 8 s (867 k-points) and 14 s (1,323 k-points) on 16 vCPUs (AMD EPYC).", "r²SCAN single point (16 atoms, 867 k-points): 10 s on 16 vCPUs (AMD EPYC).", "Together these used 8.5 vCPU-minutes."]}}